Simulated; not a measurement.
{"material": "amorphous SiO₂/largely crystalline HfO₂ with an oxide layer of 75% Nb and 25% Sc", "family": "dipole layers between amorphous silica and largely crystalline hafnia", "design": {"dopant": "Sc", "codopant": "Nb", "share": 75}, "added_cations_1e14_per_cm2": {"Nb": 5.44, "Sc": 1.81}, "method": "Learned potentials made this structure. NEP89 quenched the two films, and PET-MAD relaxed them, and then, with every mass set to 25 u, melted the middle of the stack at 5000 K, held it at 3200 K for 4.5 ps, cooled it to 1400 K in 9 ps and then to 100 K, and relaxed it. r²SCAN at 500 eV (PAW, Γ point, dipole correction) then relaxed it for up to 12 steps, towards 0.12 eV/Å. Atoms tagged 0 stayed where the potentials put them, and those tagged 2 moved as one body. The undoped stacks' and crystalline oxides' values were calculated beforehand in the DFT code, with the same PAW files. A threshold shift is the vacuum step of a blank, which is the same stack with a layer of HfO₂, less this stack's.", "check_against_measurements": "This method missed its check: for six elements, differences between mean shifts were 0.32 V off, where 0.25 was allowed and predicting no change gives 0.44. That supports a large change's direction, and not its size. The other quantities are unchecked. No measured shift was compared for Nb. Measured with Sc alone, in other stacks: −0.05 V for a whole film of its oxide, with fixed charge taken out (Adachi et al., ECS Transactions 11(4), 157, 2007).", "limits": "There is no silicon channel, gate metal or fixed charge, and the layer was put at the interface by hand. The potentials have no explicit long-range electrostatics. PET-MAD's energies favour large dipoles more than r²SCAN's do, so it probably exaggerates differences between layers. The slab's free faces can set its gap. The melt's height is fixed by an assumed volume for each oxide, which the added thickness mostly repeats.", "note": "This is one small glass. Its step scatters from glass to glass by 0.6 to 1.2 V, depending on the layer, so only the mean of many is a prediction. A state's shares are as the DFT code divides it among the atoms, and another division would give other shares.", "zero_of_the_shifts": "The blank only adds HfO₂ to HfO₂, which should shift nothing, yet its vacuum step lies 0.26 ± 0.05 V from that of the stack with no layer, for an unknown cause. So the zero of these shifts is unsure by about that much, and those from the blank were mostly more negative than the measured ones. This layer's mean shift is negative from the blank and positive from the stack with no layer, so the calculation doesn't show which way it moves a threshold.", "threshold_shift_of_all_cells_V": {"mean": -0.205, "standard_error": 0.066, "cells": 126, "mean_from_the_stack_with_no_layer": 0.056}, "r2SCAN": {"vacuum_step_hafnia_less_silica_eV": -1.517, "slab_gap_eV": 2.923, "highest_filled_state_shares": {"O": 0.94, "Si": 0.0, "Hf": 0.03, "Nb": 0.01, "Sc": 0.02}, "lowest_empty_state_shares": {"O": 0.29, "Si": 0.0, "Hf": 0.03, "Nb": 0.67, "Sc": 0.01}, "threshold_shift_V": -0.008, "largest_force_left_eV_per_angstrom": 0.102, "dopants": {"Nb": {"effective_coordination_number": 4.69, "oxygen_bond_angstrom": 1.92, "share_of_its_oxygens_on_Si": 0.12, "share_of_its_oxygens_on_Hf": 0.6}, "Sc": {"effective_coordination_number": 4.64, "oxygen_bond_angstrom": 2.041, "share_of_its_oxygens_on_Si": 0.3, "share_of_its_oxygens_on_Hf": 0.5}}, "Si_O_Si_bridges": 45, "oxygens_on_one_Si": 6, "O_O_bonds": 0}, "structure_from_the_learned_potentials": {"cell_angstrom": [10.5, 10.5, 30.0], "elements": "O Si Si O O O Si O O O O Si O Si Si O Si Si O O O Si Si O O O O O O O O O Si O O O Si Si O O O Si O O O O Si O Si O Si O O O O Si O O Si Si O O Si Si O O Si O Si O O O Hf O O Hf O O Hf O O O Hf Hf Hf O O Hf O O Hf O O Hf O O O Hf O O O O O O Hf Hf O O O O O O O O O O O Hf Hf O O O O O O Hf Hf O O Hf O O Hf Hf Hf O O O O Hf O Hf Hf Hf Nb O Sc O O O O Nb O O O O O O O O O O Nb Nb Nb O O O Sc Nb", "tags": "11011110011110101111101110110111100101000000001100000110011111001001000012212211222112212211122211111112211121121222122111212212221122222111122111111111111111111111111111", "positions_angstrom": [[1.562, 2.89, 10.132], [1.659, 7.978, 9.626], [0.545, 3.571, 9.068], [0.087, 2.701, 12.389], [10.337, 4.64, 10.099], [7.897, 2.924, 12.368], [3.954, 4.187, 13.297], [4.433, 6.752, 5.481], [5.133, 9.379, 5.976], [9.58, 9.587, 10.831], [4.851, 5.5, 9.7], [9.96, 6.081, 10.693], [8.992, 0.609, 12.868], [8.955, 9.348, 7.117], [5.967, 9.585, 11.609], [5.259, 4.156, 5.536], [10.088, 7.024, 13.606], [8.925, 9.585, 12.306], [1.003, 6.958, 14.283], [3.601, 0.555, 9.76], [7.018, 5.339, 12.708], [8.358, 6.497, 8.371], [2.251, 0.161, 10.519], [5.231, 3.509, 12.489], [2.587, 3.585, 12.586], [4.256, 7.725, 7.918], [8.578, 6.497, 9.966], [9.893, 6.067, 12.299], [6.817, 6.023, 8.294], [6.015, 0.608, 10.902], [9.706, 8.558, 13.244], [4.839, 9.327, 12.681], [5.101, 10.492, 9.656], [9.848, 2.943, 8.093], [9.446, 10.3, 8.331], [2.252, 9.044, 10.695], [4.066, 5.213, 5.915], [1.598, 2.608, 11.767], [5.896, 3.523, 7.947], [5.955, 1.586, 6.021], [10.474, 4.151, 5.804], [6.244, 3.152, 6.401], [1.408, 8.662, 8.154], [2.59, 8.597, 5.913], [10.284, 9.016, 6.192], [8.441, 7.936, 7.691], [6.697, 3.924, 11.927], [9.233, 1.607, 10.426], [6.064, 0.06, 6.635], [7.864, 3.404, 6.214], [1.165, 8.214, 6.621], [2.559, 4.74, 5.467], [1.379, 4.453, 7.97], [7.392, 9.085, 12.171], [2.1, 1.05, 11.866], [1.242, 4.994, 6.418], [0.971, 6.608, 6.45], [2.581, 6.662, 9.556], [9.161, 1.994, 12.02], [9.894, 0.265, 9.774], [5.419, 8.949, 10.164], [6.842, 4.074, 10.317], [9.262, 3.897, 6.879], [3.867, 6.323, 8.708], [0.974, 0.472, 9.586], [5.434, 0.229, 8.135], [4.122, 8.143, 6.32], [0.359, 7.327, 10.252], [6.134, 4.733, 9.008], [9.126, 5.378, 7.521], [7.634, 10.082, 6.478], [3.843, 5.244, 7.514], [3.934, 1.999, 19.015], [5.491, 7.546, 22.716], [5.49, 10.269, 22.523], [7.284, 2.171, 19.096], [8.991, 7.545, 22.715], [7.243, 5.059, 24.478], [0.338, 7.44, 19.384], [7.248, 3.655, 20.579], [8.993, 10.269, 22.523], [0.24, 2.619, 24.528], [8.991, 3.766, 24.104], [9.029, 4.737, 20.344], [3.687, 7.268, 18.732], [3.74, 5.06, 24.478], [8.989, 2.295, 22.715], [2.058, 6.964, 15.985], [3.74, 7.868, 24.53], [7.24, 2.618, 24.533], [9.054, 10.067, 20.379], [0.28, 6.088, 20.914], [8.938, 0.917, 18.798], [8.992, 9.016, 24.106], [0.242, 7.868, 24.529], [0.242, 10.31, 24.48], [3.427, 0.498, 17.675], [2.094, 4.801, 20.452], [0.734, 2.496, 17.178], [5.63, 3.422, 18.62], [3.759, 6.139, 16.856], [7.141, 6.191, 20.853], [9.135, 8.668, 18.749], [0.24, 5.06, 24.478], [1.992, 3.766, 24.104], [7.275, 7.484, 19.19], [2.612, 1.344, 15.257], [7.387, 8.885, 20.626], [7.241, 10.308, 24.48], [3.792, 6.127, 20.775], [6.63, 4.886, 15.789], [8.993, 5.019, 22.52], [4.053, 5.791, 13.265], [1.992, 10.268, 22.523], [5.492, 5.02, 22.522], [5.492, 2.295, 22.717], [7.334, 0.939, 20.858], [5.492, 3.766, 24.105], [7.24, 6.431, 23.004], [6.7, 8.894, 17.704], [3.078, 8.407, 14.87], [2.259, 8.431, 19.708], [1.992, 2.294, 22.715], [8.981, 3.354, 18.766], [3.741, 2.619, 24.531], [3.741, 1.179, 23.006], [5.541, 4.814, 20.341], [7.242, 7.867, 24.532], [1.99, 5.019, 22.521], [1.991, 9.015, 24.105], [1.958, 1.771, 19.46], [3.752, 0.556, 20.779], [0.24, 6.43, 23.004], [5.492, 9.016, 24.106], [0.24, 1.18, 23.005], [1.991, 7.546, 22.713], [3.741, 10.31, 24.481], [0.441, 7.666, 17.197], [5.122, 10.191, 15.589], [1.789, 10.282, 20.342], [0.615, 10.415, 18.484], [7.24, 1.18, 23.006], [3.74, 6.431, 23.004], [5.638, 10.041, 20.495], [2.292, 3.148, 16.004], [8.954, 6.5, 14.684], [5.033, 4.654, 16.968], [3.933, 3.734, 14.897], [3.385, 3.345, 17.487], [3.757, 3.594, 20.388], [1.91, 6.014, 18.862], [0.097, 2.097, 18.877], [5.098, 8.377, 19.64], [0.085, 0.982, 20.867], [1.091, 9.886, 15.869], [7.035, 1.395, 17.042], [5.623, 0.878, 19.047], [1.598, 4.822, 15.763], [3.005, 8.485, 17.261], [0.148, 8.902, 20.805], [6.16, 7.512, 14.633], [0.392, 3.663, 20.178], [6.824, 10.202, 16.451], [10.274, 9.483, 17.022], [3.188, 10.161, 16.054], [8.679, 9.787, 15.983], [8.972, 6.23, 19.038], [5.662, 6.039, 18.656], [4.392, 7.718, 13.643], [7.159, 6.018, 14.46]]}, "structure_after_r2SCAN": {"cell_angstrom": [10.5, 10.5, 30.0], "elements": "O Si Si O O O Si O O O O Si O Si Si O Si Si O O O Si Si O O O O O O O O O Si O O O Si Si O O O Si O O O O Si O Si O Si O O O O Si O O Si Si O O Si Si O O Si O Si O O O Hf O O Hf O O Hf O O O Hf Hf Hf O O Hf O O Hf O O Hf O O O Hf O O O O O O Hf Hf O O O O O O O O O O O Hf Hf O O O O O O Hf Hf O O Hf O O Hf Hf Hf O O O O Hf O Hf Hf Hf Nb O Sc O O O O Nb O O O O O O O O O O Nb Nb Nb O O O Sc Nb", "tags": "11011110011110101111101110110111100101000000001100000110011111001001000012212211222112212211122211111112211121121222122111212212221122222111122111111111111111111111111111", "positions_angstrom": [[1.562, 2.899, 10.14], [1.632, 7.951, 9.627], [0.545, 3.571, 9.068], [0.106, 2.639, 12.397], [10.289, 4.605, 10.077], [7.911, 2.862, 12.371], [3.99, 3.968, 13.403], [4.433, 6.752, 5.481], [5.133, 9.379, 5.976], [9.606, 9.54, 10.823], [4.853, 5.503, 9.699], [9.91, 6.038, 10.664], [9.039, 0.53, 12.873], [8.955, 9.348, 7.117], [5.969, 9.459, 11.568], [5.259, 4.156, 5.536], [9.941, 6.85, 13.55], [8.948, 9.506, 12.298], [0.853, 6.568, 14.16], [3.594, 0.459, 9.738], [6.961, 5.266, 12.703], [8.358, 6.497, 8.371], [2.245, 0.12, 10.517], [5.255, 3.356, 12.525], [2.615, 3.538, 12.589], [4.256, 7.725, 7.918], [8.547, 6.51, 9.959], [9.707, 5.939, 12.241], [6.817, 6.023, 8.294], [5.965, 0.512, 10.938], [9.694, 8.419, 13.208], [4.834, 9.091, 12.601], [5.104, 10.423, 9.645], [9.848, 2.943, 8.093], [9.446, 10.3, 8.331], [2.192, 9.012, 10.715], [4.066, 5.213, 5.915], [1.615, 2.578, 11.762], [5.896, 3.523, 7.947], [5.955, 1.586, 6.021], [10.474, 4.151, 5.804], [6.244, 3.152, 6.401], [1.408, 8.662, 8.154], [2.59, 8.597, 5.913], [10.284, 9.016, 6.192], [8.441, 7.936, 7.691], [6.688, 3.838, 11.926], [9.218, 1.561, 10.438], [6.064, 0.06, 6.635], [7.864, 3.404, 6.214], [1.165, 8.214, 6.621], [2.559, 4.74, 5.467], [1.379, 4.453, 7.97], [7.405, 9.037, 12.161], [2.125, 1.025, 11.855], [1.242, 4.994, 6.418], [0.971, 6.608, 6.45], [2.581, 6.655, 9.556], [9.179, 1.93, 12.035], [9.9, 0.236, 9.779], [5.47, 8.874, 10.091], [6.814, 4.036, 10.322], [9.262, 3.897, 6.879], [3.867, 6.323, 8.708], [0.973, 0.475, 9.591], [5.434, 0.229, 8.135], [4.122, 8.143, 6.32], [0.354, 7.261, 10.265], [6.134, 4.733, 9.008], [9.126, 5.378, 7.521], [7.634, 10.082, 6.478], [3.843, 5.244, 7.514], [3.661, 1.49, 18.858], [5.212, 6.961, 22.546], [5.21, 9.684, 22.352], [7.006, 1.603, 18.894], [8.711, 6.96, 22.544], [6.963, 4.474, 24.307], [0.074, 6.887, 19.215], [6.961, 3.082, 20.392], [8.714, 9.684, 22.353], [-0.039, 2.033, 24.357], [8.711, 3.181, 23.934], [8.736, 4.189, 20.167], [3.426, 6.744, 18.595], [3.46, 4.475, 24.307], [8.709, 1.71, 22.544], [1.877, 6.527, 15.846], [3.46, 7.283, 24.359], [6.961, 2.033, 24.362], [8.784, 9.51, 20.204], [0.002, 5.529, 20.739], [8.677, 0.373, 18.62], [8.713, 8.43, 23.936], [-0.038, 7.282, 24.359], [-0.038, 9.725, 24.31], [3.098, 0.037, 17.531], [1.823, 4.238, 20.28], [0.469, 2.036, 17.05], [5.37, 2.877, 18.404], [3.53, 5.659, 16.738], [6.883, 5.618, 20.691], [8.896, 8.142, 18.553], [-0.04, 4.475, 24.307], [1.712, 3.18, 23.934], [6.982, 6.918, 19.024], [2.365, 0.961, 15.082], [7.122, 8.33, 20.434], [6.961, 9.723, 24.31], [3.502, 5.576, 20.611], [6.485, 4.707, 15.747], [8.713, 4.434, 22.35], [4.205, 5.575, 13.551], [1.712, 9.683, 22.352], [5.212, 4.435, 22.351], [5.212, 1.71, 22.547], [7.067, 0.374, 20.676], [5.212, 3.181, 23.934], [6.961, 5.846, 22.834], [6.416, 8.323, 17.533], [2.805, 8.037, 14.717], [1.988, 7.9, 19.539], [1.712, 1.709, 22.544], [8.701, 2.812, 18.593], [3.461, 2.034, 24.36], [3.461, 0.594, 22.835], [5.271, 4.253, 20.168], [6.962, 7.282, 24.361], [1.71, 4.434, 22.351], [1.712, 8.43, 23.935], [1.689, 1.287, 19.349], [3.477, 0.007, 20.618], [-0.04, 5.845, 22.833], [5.212, 8.431, 23.936], [-0.04, 0.594, 22.834], [1.711, 6.961, 22.543], [3.461, 9.724, 24.31], [0.232, 7.172, 17.035], [4.766, 9.69, 15.402], [1.524, 9.743, 20.167], [0.372, 9.932, 18.346], [6.96, 0.595, 22.836], [3.461, 5.846, 22.833], [5.369, 9.502, 20.326], [1.988, 2.674, 15.929], [8.811, 6.362, 14.655], [4.788, 4.147, 16.751], [3.892, 3.341, 14.928], [3.064, 2.91, 17.414], [3.507, 3.056, 20.248], [1.64, 5.47, 18.705], [-0.177, 1.56, 18.749], [4.836, 7.83, 19.501], [-0.2, 0.436, 20.701], [0.812, 9.449, 15.751], [6.743, 0.692, 16.858], [5.332, 0.348, 18.896], [1.417, 4.344, 15.532], [2.791, 8.008, 17.111], [-0.119, 8.35, 20.63], [6.166, 7.494, 14.726], [0.093, 3.115, 20.038], [6.525, 9.538, 16.192], [9.986, 8.971, 16.892], [2.87, 9.735, 15.892], [8.44, 9.223, 15.823], [8.695, 5.692, 18.865], [5.398, 5.502, 18.526], [4.37, 7.59, 13.704], [7.021, 5.882, 14.476]]}, "run_times": ["melt and quench of 2 cells with the learned potential PET-MAD, 64 runs (170 atoms): 2,147 to 6,907 s each on 4 vCPUs (AMD EPYC, Intel Xeon).", "r²SCAN relaxation, 126 runs (170 atoms): 148 to 974 s each on 16 vCPUs (AMD EPYC, Intel Xeon).", "HSE06 single point, 4 runs (170 atoms): 543 to 800 s each on 16 vCPUs (AMD EPYC, Intel Xeon)."]}